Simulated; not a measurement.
{"formula": "Sc3RuGa2", "space_group": "P4/mmm", "property": "Mössbauer parameters", "of": {"nucleus": "99Ru"}, "method": {"name": "r²SCAN", "program": "dft", "known_error": "In our tests its isomer shifts missed 11 measured ones by 0.06 mm/s on average, of a range of 1.9."}, "notes": ["The parameters are for atoms at rest. Velocities are for the γ ray of 89.4 keV. The coupling is eQVzz, for the excited level's tabulated quadrupole moment Q of +231 mb (Stone, IAEA, INDC(NDS)-0833, 2021).", "The isomer shift is against Ru metal, from the density at the nucleus by a straight line that is fitted to the measured shifts of 11 sites. Four of those are complex ions, which we calculated in salts of our own choice. We haven't compared this nucleus's calculated couplings with measured ones."], "values": {"sites": {"Ru": {"isomer_shift_mm_per_s": -0.09, "quadrupole_coupling_mm_per_s": 0.32, "Vzz_1e21_V_per_m2": 4.14, "asymmetry": 0, "Vzz_axis": "along c"}}}, "structure": {"cell": {"a": 3.304, "c": 9.819}, "sites": [["Sc", "1a", 0, 0, 0], ["Sc", "2g", 0, 0, 0.3474], ["Ru", "1d", 0.5, 0.5, 0.5], ["Ga", "2h", 0.5, 0.5, 0.1765]], "relaxed_in": "r²SCAN", "starting_structure": "a calculated one from the Open Quantum Materials Database"}, "ground_state": {"method": "r²SCAN", "program": "dft", "energy_above_hull_meV_per_atom": 0, "magnetic_order": "none"}, "notes_on_the_results": {"notes": ["By Löwdin's projections, Ru's d orbitals hold 7.49 electrons, and dxy + dx²−y² − (dxz + dyz)/2 − dz² is +0.04, with z along the axis of Vzz. These counts move charge from anions to cations, so they compare only between sites with like neighbours, and to about 0.03 electron. A positive imbalance makes Vzz more positive, but uneven p orbitals, which aren't counted, often outweigh it."]}, "run_times": {"this_property": ["r²SCAN single point with electric field gradients (6 atoms, 3,888 k-points): 12 s on 16 vCPUs (AMD EPYC).", "r²SCAN single point with electric field gradients (6 atoms, 1,800 k-points): 18 s on 4 vCPUs (AMD EPYC).", "r²SCAN single point (6 atoms, 864 k-points): 17 s on 4 vCPUs (AMD EPYC).", "Together these used 5.5 vCPU-minutes."]}}